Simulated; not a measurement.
{"fragment": "BC", "formula": "BC", "face": "CoSi₂(111)", "about": "Part of a survey of atoms and small clusters of C, B, Si and P, some with N or O, which a precursor or co-reactant might leave in the thermal atomic layer deposition of CoSi2 on itself. The slab was cut from the crystal at rev-vdW-DF2's lattice (a = 5.349 Å), and is 10.7 Å thick, with its lowest 50% of atoms held and Si outermost. In rev-vdW-DF2 it had the lowest surface energy of 18 endings of 9 low-index faces that aren't polar, each in its smallest cell, at chemical potentials midway between those of the film's equilibria with its two neighbouring solids. In rev-vdW-DF2's tests of this slab with Cl, CO and an adatom, a finer k-mesh than the energies' moved an energy of adsorption by up to 0.02 eV (1.6%), a wider cell (where the site was the same) by 0.01 eV (1.2%), and more held layers by 0.09 eV (7.5%), where the percentages are of those energies' mean size.", "method": "Plane-wave PAW DFT. rev-vdW-DF2 made the structures and vibrations, from starts that learned potentials proposed, and r²SCAN+rVV10, optB88-vdW and RPBE are single points on those structures. optB88-vdW is close kin to rev-vdW-DF2, so their agreement shows little, and RPBE has no dispersion, so it binds large fragments too weakly. A star marks what is adsorbed. Each fragment is alone in its cell on a clean face, where a film that grows is crowded and rough. Energies are electronic, with no zero-point energy unless they say so. The slab is Co36Si72, with its lowest 54 atoms held, in a cell of 1.12 nm² by 25 Å, with a dipole correction. Its k-mesh is 2×2 shifted for structures and 3×3 shifted for energies, which are extrapolated from a Gaussian smearing of 0.2 eV. Each energy had a search for lower electronic states. rev-vdW-DF2's also tested for a magnet, and the other methods have spin only where it found one. Free molecules and solids were relaxed in rev-vdW-DF2 too, in cells and meshes of their own, and each method has one cutoff for them and the slab. Atoms count as bonded within 1.22 times the sum of their covalent radii plus 0.1 Å, and hollows of different stacking aren't told apart. Wavenumbers are with the slab held still, so by the reduced mass the stretch of a bond to one of its atoms is too low, by up to about half where that atom is much the lighter.", "search": "The learned potential PET-MAD relaxed 40 starts, which were made by docking it at random sites. It then tried 16 changes to the lowest. Another learned potential relaxed 48 more starts. DFT relaxed 2 of the proposed structures.", "known_errors": ["Against 9 binding energies of H, O and small molecules on Ru, Rh and Ir, derived from measurements, the mean absolute error was 0.33 eV (29% of the mean size) in rev-vdW-DF2, 0.49 (43%) in r²SCAN+rVV10, 0.33 (29%) in optB88-vdW and 0.29 (25%) in RPBE. In rev-vdW-DF2, all of them were too strong. RPBE's error is mostly that of NH₃ and two alkanes, which it binds too weakly or not at all. In rev-vdW-DF2, 7 differences between them of over 0.2 eV (0.61 on average) were 25% off, and 100% had the right sign. So rev-vdW-DF2 missed our pass mark (0.2 eV and 25%, with differences under 50% off and 85% right in sign). Trends between faces are barely tested. No measured case had a halogen, a precursor or a large ligand, or was on Mo or a compound.", "No measured case had B, Si, P, a bare cluster or a C–C scission, and the error in an energy of formation grows with each atom.", "A random 75 early fragments were searched again, about three times as hard and from another seed. In rev-vdW-DF2 that found a state over 0.1 eV lower (3% of a mean formation energy) in 6 of them, by at most 0.8 eV. The larger ones among them had had about 50 to 65 starts on PET-MAD, where later ones have 112."], "formation_energy_eV": {"reaction": "BH3(g) + CH4(g) → BC* + 3.5 H2(g)", "rev-vdW-DF2": 1.48, "r²SCAN+rVV10": 1.4, "optB88-vdW": 1.69, "RPBE": 1.99, "range": "0.59 eV, 36% of their mean size (0.29 eV without RPBE)", "signs": "agree"}, "in_rev-vdW-DF2": {"bonded": "B to 2 Co and 3 Si; C to 2 Co and 2 Si", "bonds_to_the_slab_Å": {"B1–Si(s)": [1.93, 2.17, 2.49], "B1–Co(s)": [2.0, 2.3], "C2–Si(s)": [1.78, 2.1], "C2–Co(s)": [1.98, 2.12]}, "own_bonds_Å": {"B1–C2": 1.49}, "bader_charge_e": -2.08, "bader_charges_e": {"B1": 0.05, "C2": -2.13}, "work_function_eV": {"clean": 5.15, "with_it": 4.87}, "d_band_centre_of_the_bonded_atoms_when_clean_eV": -1.26, "largest_move_of_a_slab_atom_Å": 0.52, "wavenumbers_cm-1": "302 351 433 460 655 1231", "poses_and_their_eV_above_it_on_the_structures_mesh": [["B to 2 Co and 3 Si; C to 2 Co and 2 Si", 0.0], ["B to 1 Co and 1 Si; C to 1 Co and 2 Si", 0.59]], "structure_Å": "B1 0.00 0.00 0.50; C2 -0.89 1.19 0.35; Si(s) -0.15 0.69 -1.56; Co(s) -2.02 -0.37 -0.54; Co(s) 1.61 -0.46 -0.60; Si(s) 1.70 1.75 0.00; Si(s) -0.25 -1.89 0.21; Co(s) -0.28 2.81 -0.62; Si(s) -2.50 1.93 0.30"}, "run_times": ["a search for a fragment's poses with the learned potential PET-MAD (110 atoms): 156 s on 16 vCPUs (Intel Xeon).", "relaxations with a learned potential, and not DFT (110 atoms): 9 s on one shared H100.", "rev-vdW-DF2 relaxation of a slab, 3 runs (108 to 110 atoms): 32 to 110 s each on 16 vCPUs (AMD EPYC, Intel Xeon).", "rev-vdW-DF2 single point on a slab, with a search for lower electronic states, 3 runs (108 to 110 atoms): 21 to 331 s each on 16 vCPUs (AMD EPYC).", "r²SCAN+rVV10 single point on a slab, with a search for lower electronic states, 2 runs (108 to 110 atoms): 135 to 209 s each on 16 vCPUs (AMD EPYC, Intel Xeon).", "optB88-vdW single point on a slab, with a search for lower electronic states, 2 runs (108 to 110 atoms): 38 to 105 s each on 16 vCPUs (AMD EPYC, Intel Xeon).", "RPBE single point on a slab, with a search for lower electronic states, 2 runs (108 to 110 atoms): 31 to 61 s each on 16 vCPUs (AMD EPYC, Intel Xeon).", "rev-vdW-DF2 force constants of an adsorbate by finite differences in the DFT code (110 atoms): 494 s on 16 vCPUs (Intel Xeon)."]}